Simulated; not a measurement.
{"formula": "Si3N4", "space_group": "P31c", "property": "a dopant's or impurity's charge states, levels and formation energy", "of": {"defect": "Sr on Si's site", "site": ["Si", "6c", 0.082, 0.5124, 0]}, "series": ["Guests on Si's site in Si3N4 (P31c)", "Sr on Si's site in different crystals"], "results": {"r²SCAN": {"method": {"name": "r²SCAN supercell at one k-point, searched from several starting structures in PBEsol, corrected for its size, and set against HSE06's band edges, with the energies of the states that are stable or nearly so from a larger supercell of 168 atoms", "program": "VASP 6.6.1 for the supercells and the alignment of the band edges, and our DFT code for the host's permittivities, gap in HSE06 and competing phases, with our own scripts for the search, the relaxations and the size correction", "known_error": "As it's run here, against 16 measured levels of s and p elements on a site (12 in Si or Ge), this method was 0.09 eV off on average, or 7% of the gap (34% at worst), where guessing mid-gap is 31% off. That passed our mark. It gave no value for 2 more. The tests of the method as it's run here weren't blind: the calculation, and our rules for which values count, were refined after results on those cases had been seen, though nothing was fitted to them. Localised holes have come out as much as 0.8 eV too deep, which for Zn in Ga₂O₃ was 108% of the measured depth. Formation energies were checked only for 8 interstitial 3d metals in Si, and were 0.43 eV (16%) from measured ones on average, and mostly too low.", "formation_energies": "They are VASP's, all lowered by 0.01 eV, which is our DFT code's difference from it on single points at a charge of −2, each with its own elements. That is because VASP's PAW files here are lighter."}, "values": {"host_band_gap_in_HSE06_eV": 6.13, "stable_charges": null, "transition_levels": [{"charges": "+3/+2", "above_valence_band_eV": null, "below_conduction_band_eV": null}, {"charges": "+2/+1", "above_valence_band_eV": null, "below_conduction_band_eV": null}, {"charges": "+1/0", "above_valence_band_eV": null, "below_conduction_band_eV": null}, {"charges": "0/-1", "above_valence_band_eV": null, "below_conduction_band_eV": null}, {"charges": "-1/-2", "rests_on": "the carrier's orbital in the distorted cell without it, which avoids self-interaction", "above_valence_band_eV": 3.17, "below_conduction_band_eV": 2.96, "kind": "hole localised at the defect"}], "formation_energy_with_fermi_level_at_valence_band_top_eV": {"+4": 4.39, "+3": 3.97, "+2": null, "+1": null, "0": 5.57, "-1": 7.79, "-2": 10.96}, "formation_energy_with_fermi_level_in_mid_gap_eV": 4.73, "growth_for_these_energies": {"favours_the_defect": "most", "chemical_potentials_from_elements_at_0_K_eV": {"Sr": -2.25, "Si": -1.6}, "in_equilibrium_with": ["N₂ gas at 1000 K and 1 bar", "solid Sr₂Si₅N₈ from the Materials Project"]}, "unpaired_electrons": {"+3": 1, "+2": 0, "0": 0, "-1": 1, "-2": 0}, "capture_of_a_carrier": {"charge_before": -1, "captures": "electron", "zero_phonon_line_eV": 2.96, "relaxation_energy_eV": 0.88, "mean_phonon_energy_meV": 91, "huang_rhys_factor": 9.7, "classical_barrier_to_nonradiative_capture_eV": 1.23, "emission_peak_if_radiative_eV": 2.08, "emission_width_at_300_K_eV": 0.69}}, "bader_charges": {"method": "Bader's partition of r²SCAN's density in our DFT code, on VASP's structures and spins, in units of e. They are usually much smaller than formal charges.", "by_the_cell's_charge": {"+3": {"guest": 1.58, "atom_that_it_replaces": 3.21, "nearest_neighbours": [{"element": "N", "count": 7, "mean_charge": -1.95, "in_the_perfect_crystal": -2.41}]}, "0": {"guest": 1.52, "atom_that_it_replaces": 3.21, "nearest_neighbours": [{"element": "N", "count": 6, "mean_charge": -2.37, "in_the_perfect_crystal": -2.41}]}, "−2": {"guest": 1.49, "atom_that_it_replaces": 3.21, "nearest_neighbours": [{"element": "N", "count": 6, "mean_charge": -2.37, "in_the_perfect_crystal": -2.41}]}}}, "second_code": {"method": "Our DFT code repeated the stable states in r²SCAN as single points on VASP's structures and spins, with its own PAW files and its own energies of the elements. It then searched each for a lower electronic state, with the spin free and the atoms held. The structures, the band edges, any change in a larger supercell and any hydrogen-like estimate are taken from the first calculation, so those aren't checked. For a localised carrier only the closed shell at its structure was repeated, since its energy is taken from that.", "levels_above_valence_band": {"(−1/−2)": {"VASP_eV": 3.17, "dft_eV": 3.13, "difference_as_percent_of_the_gap": -0.7}}, "formation_energy_from_the_elements_in_mid_gap": {"VASP_eV": 4.09, "dft_eV": 4.07, "difference_as_percent": -0.3}, "search_by_charge": {"+3": "It found no state more than 0.05 eV lower.", "0": "It found no state more than 0.05 eV lower.", "−2": "It found no state more than 0.05 eV lower."}}}, "HSE06": {"method": {"name": "HSE06 supercell at one k-point, with the atoms relaxed from where r²SCAN left them after a search in PBEsol, and corrected for its size, with r²SCAN's changes of energy in a larger supercell of 168 atoms", "program": "Our DFT code, after the semilocal runs in VASP 6.6.1, with our own scripts for the search, the relaxations and the size correction", "known_error": "As it's run here, against 18 measured levels of s and p elements on a site (13 in Si or Ge), this method was 0.08 eV off on average, or 9% of the gap (36% at worst), and mostly too high, where guessing mid-gap is 32% off. That passed our mark. The tests of the method as it's run here weren't blind: the calculation, and our rules for which values count, were refined after results on those cases had been seen, though nothing was fitted to them. It usually binds a localised hole less deeply than the study in r²SCAN does."}, "values": {"host_band_gap_eV": 6.13, "stable_charges": null, "transition_levels": [{"charges": "+3/0", "above_valence_band_eV": null, "below_conduction_band_eV": null}, {"charges": "0/-1", "above_valence_band_eV": 2.73, "below_conduction_band_eV": 3.41}, {"charges": "-1/-2", "above_valence_band_eV": 2.76, "below_conduction_band_eV": 3.38}], "capture_of_a_carrier": {"charge_before": -1, "captures": "electron", "zero_phonon_line_eV": 3.38, "relaxation_energy_eV": 0.95, "mean_phonon_energy_meV": 89, "huang_rhys_factor": 10.7, "classical_barrier_to_nonradiative_capture_eV": 1.54, "emission_peak_if_radiative_eV": 2.42, "emission_width_at_300_K_eV": 0.71}}}, "DD-RSH-CAM": {"method": {"name": "DD-RSH-CAM supercell at one k-point, with the atoms relaxed from where r²SCAN left them after a search in PBEsol, and corrected for its size, with r²SCAN's changes of energy in a larger supercell of 168 atoms", "program": "Our DFT code, after the semilocal runs in VASP 6.6.1, with our own scripts for the search, the relaxations and the size correction", "known_error": "As it's run here, against 16 measured levels of s and p elements on a site (13 in Si or Ge), this method was 0.10 eV off on average, or 10% of the gap (42% at worst), and mostly too high, where guessing mid-gap is 31% off. That passed our mark. It gave no value for 2 more. The tests of the method as it's run here weren't blind: the calculation, and our rules for which values count, were refined after results on those cases had been seen, though nothing was fitted to them. Localised holes have come out over 1 eV too deep, which for Li in MgO is over 150% of the measured depth."}, "values": {"host_band_gap_eV": 7.26, "stable_charges": null, "transition_levels": [{"charges": "+4/+3", "above_valence_band_eV": 0.2, "below_conduction_band_eV": 7.06}, {"charges": "+3/+1", "above_valence_band_eV": null, "below_conduction_band_eV": null}, {"charges": "+1/0", "above_valence_band_eV": 1.24, "below_conduction_band_eV": 6.03}, {"charges": "0/-1", "above_valence_band_eV": 3.37, "below_conduction_band_eV": 3.89}, {"charges": "-1/-2", "above_valence_band_eV": 3.58, "below_conduction_band_eV": 3.68}], "capture_of_a_carrier": {"charge_before": -1, "captures": "electron", "zero_phonon_line_eV": 3.68, "relaxation_energy_eV": 1.02, "mean_phonon_energy_meV": 92, "huang_rhys_factor": 11.2, "classical_barrier_to_nonradiative_capture_eV": 1.72, "emission_peak_if_radiative_eV": 2.65, "emission_width_at_300_K_eV": 0.74}}}}, "agreement": "This defect has no settled list of stable charges in r²SCAN, HSE06 or DD-RSH-CAM, so the functionals aren't compared on those, or on whether it has donor or acceptor levels. Of the levels that can be compared, (−1/−2) differs most: r²SCAN, HSE06 and DD-RSH-CAM put it 52%, 45% and 49% of the way up their gaps, and differ by 7% of the gap. Levels that aren't settled in r²SCAN, HSE06 and DD-RSH-CAM are left out of this comparison, and may differ more. These results aren't independent: the hybrids start from r²SCAN's structures and spins, or from each other's, and try no other charge, and r²SCAN takes HSE06's band edges.", "formation_energy_from_the_elements_in_mid_gap": {"about": "The guest comes from its element at 0 K, and any atom that it replaces returns to its own, so no compound limits their chemical potentials. The Fermi level is in the middle of HSE06's gap, and each method has its own lowest charge there. The elements have r²SCAN's structures and magnetic orders in each method, but for weak moments and moves worth under 0.05 eV, and any change that r²SCAN found in a larger supercell is added in each. Unless it's noted otherwise, the r²SCAN and rev-vdW-DF2 values are VASP's, shifted by our DFT code's difference from it on single points in r²SCAN. The HSE06 value comes from the same code and supercells as its levels, with no dispersion forces. The rev-vdW-DF2 value comes from single points in VASP on r²SCAN's structures and spins, at each charge within 0.5 eV of the lowest in r²SCAN. HSE06's and rev-vdW-DF2's formation energies haven't been checked against measurements.", "r²SCAN": {"program": "VASP, shifted towards our DFT code", "charge": -1, "energy_eV": 4.07}, "HSE06": {"no_value": "It isn't settled in this method."}, "rev-vdW-DF2": {"no_value": "In r²SCAN the state in mid-gap has a localised carrier that this functional isn't expected to hold, so it wasn't run."}}, "explaining_quantities": {"about": "These are for the first supercell, and the charges that came out stable, except those whose energy is only an estimate. Each functional relaxes from the last one's structure, and stops once it's predicted to gain under 8 meV more (16 in r²SCAN, after its first step), so distances may be a few hundredths of an Å off its own minimum, or still the last one's. One k-point can split bonds that should be equal, by as much as 6% for a soft centre in a narrow gap, and so a splitting of that size doesn't show a real distortion. A guest's move off its site may be false too. Orbitals are Kohn–Sham ones at the supercell's one k-point, which misses the band edges, and count from that functional's own valence-band top with no correction for the cell's charge, so they aren't transition levels. The nearest atoms needn't all be bonded.", "host_band_edges_on_r²SCAN's_structure_with_the_mean_potentials_aligned": {"r²SCAN": {"valence_band_top_eV": 0.0, "conduction_band_bottom_eV": 5.33}, "HSE06": {"valence_band_top_eV": -0.71, "conduction_band_bottom_eV": 5.42}}, "host_static_permittivity_in_r²SCAN_principal_values": [7.6, 7.8, 7.8], "r²SCAN": {"moments_and_shares": "within VASP's atomic spheres", "nearest_atoms_of_the_replaced_atom_Å": {"N": [1.73, 1.74, 1.74, 1.75]}, "by_charge": {"+3": {"is_settled": false, "nearest_atoms_Å": {"N": [2.48, 2.51, 2.55, 2.58, 2.66, 2.81, 2.87], "Si": [3.08, 3.09]}, "guest_off_its_site_Å": 2.1, "largest_move_of_a_host_atom_Å": 1.9, "the_cell's_moment_μB": 1, "moment_on_the_guest_μB": 0.0, "highest_filled_orbital": {"eV": 1.49, "percent_on_the_guest": 1}, "lowest_empty_orbital": {"eV": 3.58, "percent_on_the_guest": 2}}, "0": {"is_settled": false, "nearest_atoms_Å": {"N": [2.4, 2.48, 2.55, 2.63, 2.63, 2.7, 2.98], "Si": [2.98, 2.98]}, "guest_off_its_site_Å": 2.21, "largest_move_of_a_host_atom_Å": 0.94, "the_cell's_moment_μB": 0, "highest_filled_orbital": {"eV": 0.18, "percent_on_the_guest": 2}, "lowest_empty_orbital": {"eV": 4.89, "percent_on_the_guest": 2}}, "-1": {"is_settled": false, "nearest_atoms_Å": {"N": [2.42, 2.43, 2.49, 2.58, 2.64, 2.73, 2.98], "Si": [2.98, 2.99, 3.0]}, "guest_off_its_site_Å": 2.23, "largest_move_of_a_host_atom_Å": 0.29, "percent_of_the_trapped_carrier_on_the_guest": 0}, "-2": {"is_settled": false, "nearest_atoms_Å": {"N": [2.39, 2.42, 2.49, 2.59, 2.63, 2.76, 2.95]}, "guest_off_its_site_Å": 2.26, "largest_move_of_a_host_atom_Å": 0.28, "the_cell's_moment_μB": 0, "highest_filled_orbital": {"eV": 1.54, "percent_on_the_guest": 0}, "lowest_empty_orbital": {"eV": 5.59, "percent_on_the_guest": 30}}}}, "HSE06": {"moments_and_shares": "Hirshfeld's and Voronoi's, in our DFT code", "nearest_atoms_of_the_replaced_atom_Å": {"N": [1.73, 1.74, 1.74, 1.75]}, "by_charge": {"+3": {"is_settled": false, "nearest_atoms_Å": {"N": [2.46, 2.48, 2.55, 2.56, 2.65, 2.81, 2.88], "Si": [3.07]}, "guest_off_its_site_Å": 2.08, "largest_move_of_a_host_atom_Å": 1.9, "the_cell's_moment_μB": 1, "moment_on_the_guest_μB": 0.01, "highest_filled_orbital": {"eV": 1.48, "percent_on_the_guest": 0}, "lowest_empty_orbital": {"eV": 4.56, "percent_on_the_guest": 2}}, "0": {"is_settled": false, "nearest_atoms_Å": {"N": [2.39, 2.48, 2.53, 2.62, 2.64, 2.69], "Si": [2.97, 2.99]}, "guest_off_its_site_Å": 2.19, "largest_move_of_a_host_atom_Å": 0.95, "the_cell's_moment_μB": 0, "highest_filled_orbital": {"eV": 0.16, "percent_on_the_guest": 1}, "lowest_empty_orbital": {"eV": 5.93, "percent_on_the_guest": 1}}, "-1": {"is_settled": false, "nearest_atoms_Å": {"N": [2.4, 2.43, 2.49, 2.55, 2.65, 2.73, 3.0], "Si": [2.97, 2.98, 3.0]}, "guest_off_its_site_Å": 2.2, "largest_move_of_a_host_atom_Å": 0.3, "the_cell's_moment_μB": 1, "moment_on_the_guest_μB": 0.0, "highest_filled_orbital": {"eV": 0.32, "percent_on_the_guest": 1}, "lowest_empty_orbital": {"eV": 3.04, "percent_on_the_guest": 0}}, "-2": {"is_settled": false, "nearest_atoms_Å": {"N": [2.35, 2.4, 2.49, 2.56, 2.64, 2.76]}, "guest_off_its_site_Å": 2.23, "largest_move_of_a_host_atom_Å": 0.28, "the_cell's_moment_μB": 0, "highest_filled_orbital": {"eV": 1.44, "percent_on_the_guest": 0}, "lowest_empty_orbital": {"eV": 6.41, "percent_on_the_guest": 9}}}}, "DD-RSH-CAM": {"moments_and_shares": "Hirshfeld's and Voronoi's, in our DFT code", "nearest_atoms_of_the_replaced_atom_Å": {"N": [1.73, 1.74, 1.74, 1.75]}, "by_charge": {"+4": {"is_settled": false, "nearest_atoms_Å": {"N": [2.44, 2.47, 2.61, 2.62, 2.81, 2.94], "Si": [3.0, 3.04]}, "guest_off_its_site_Å": 2.03, "largest_move_of_a_host_atom_Å": 1.95, "the_cell's_moment_μB": 0, "highest_filled_orbital": {"eV": 0.3, "percent_on_the_guest": 1}, "lowest_empty_orbital": {"eV": 5.22, "percent_on_the_guest": 0}}, "+3": {"is_settled": false, "nearest_atoms_Å": {"N": [2.46, 2.49, 2.56, 2.57, 2.65, 2.82, 2.89], "Si": [3.06]}, "guest_off_its_site_Å": 2.07, "largest_move_of_a_host_atom_Å": 1.93, "the_cell's_moment_μB": 1, "moment_on_the_guest_μB": 0.01, "highest_filled_orbital": {"eV": 1.3, "percent_on_the_guest": 0}, "lowest_empty_orbital": {"eV": 6.0, "percent_on_the_guest": 3}}, "+1": {"is_settled": false, "nearest_atoms_Å": {"N": [2.44, 2.46, 2.54, 2.66, 2.67, 2.67, 2.96], "Si": [2.97, 3.04]}, "guest_off_its_site_Å": 2.27, "largest_move_of_a_host_atom_Å": 0.97, "the_cell's_moment_μB": 1, "moment_on_the_guest_μB": 0.01, "highest_filled_orbital": {"eV": 0.04, "percent_on_the_guest": 0}, "lowest_empty_orbital": {"eV": 3.0, "percent_on_the_guest": 1}}, "0": {"is_settled": false, "nearest_atoms_Å": {"N": [2.38, 2.49, 2.53, 2.62, 2.64, 2.7], "Si": [2.96]}, "guest_off_its_site_Å": 2.17, "largest_move_of_a_host_atom_Å": 0.96, "the_cell's_moment_μB": 0, "highest_filled_orbital": {"eV": 0.16, "percent_on_the_guest": 1}, "lowest_empty_orbital": {"eV": 7.07, "percent_on_the_guest": 1}}, "-1": {"is_settled": false, "nearest_atoms_Å": {"N": [2.4, 2.42, 2.49, 2.56, 2.65, 2.75], "Si": [2.96, 2.99, 3.0]}, "guest_off_its_site_Å": 2.19, "largest_move_of_a_host_atom_Å": 0.31, "the_cell's_moment_μB": 1, "moment_on_the_guest_μB": 0.0, "highest_filled_orbital": {"eV": 0.35, "percent_on_the_guest": 1}, "lowest_empty_orbital": {"eV": 4.6, "percent_on_the_guest": 0}}, "-2": {"is_settled": false, "nearest_atoms_Å": {"N": [2.37, 2.39, 2.49, 2.57, 2.64, 2.77]}, "guest_off_its_site_Å": 2.21, "largest_move_of_a_host_atom_Å": 0.3, "the_cell's_moment_μB": 0, "highest_filled_orbital": {"eV": 1.5, "percent_on_the_guest": 0}, "lowest_empty_orbital": {"eV": 7.53, "percent_on_the_guest": 9}}}}}, "structure": {"host": {"relaxed_in": "r²SCAN", "relaxed_by": "our DFT code", "cell": {"a": 7.753, "c": 5.62}, "sites": [["Si", "6c", 0.082, 0.5124, 0], ["Si", "6c", 0.0863, 0.8328, 0.2922], ["N", "2a", 0, 0, 0.2929], ["N", "2b", "1/3", "2/3", 0.9444], ["N", "6c", 0.0034, 0.6852, 0.0387], ["N", "6c", 0.0456, 0.3902, 0.2727]], "starting_structure": "a calculated one from the Materials Project"}, "defect_in_r²SCAN": {"supercell_vectors_Å": [[3.876, -6.714, 5.62], [-7.753, 0.0, 5.62], [-3.876, -6.714, -5.62]], "the_16_nearest_atoms_from_the_guest_by_charge_Å": {"+3, not settled": [["N", 1.82, 0.15, 1.69], ["N", 1.84, 1.65, -0.39], ["N", 0.66, -2.46, 0.21], ["N", 0.72, 2.48, 0.09], ["N", -0.8, -0.07, 2.54], ["N", -1.82, 1.76, -1.2], ["N", -1.73, -1.94, -1.21], ["Si", 0.82, 0.58, 2.91], ["Si", -0.39, 2.81, -1.22], ["Si", -1.05, -2.95, 0.06], ["N", -0.75, -0.04, -3.08], ["Si", -0.93, -1.75, -2.76], ["Si", 1.54, -2.77, -1.22], ["Si", -3.04, 1.56, 0.05], ["N", -3.42, -0.15, 0.25], ["Si", -1.0, -1.77, 2.88]], "0, not settled": [["N", 1.73, -0.29, -1.64], ["N", -0.54, -0.24, 2.41], ["N", 2.06, 0.06, 1.49], ["N", 0.9, 2.47, -0.07], ["N", 0.87, -2.48, 0.01], ["N", -1.63, 1.63, -1.42], ["Si", 1.07, 0.42, 2.74], ["Si", 1.73, -1.94, -1.46], ["N", -1.54, -2.12, -1.43], ["Si", -0.18, 2.66, -1.42], ["Si", -0.77, -3.07, -0.18], ["N", -3.15, -0.32, 0.04], ["N", -2.17, 1.91, 1.34], ["Si", -2.87, 1.39, -0.19], ["Si", 1.08, 0.4, -3.01], ["N", -0.52, -0.24, -3.31]], "-1, not settled": [["N", 1.75, -0.3, -1.64], ["N", 0.72, 2.32, -0.01], ["N", -0.53, -0.22, 2.42], ["N", 2.1, 0.03, 1.5], ["N", 0.89, -2.49, 0.0], ["N", -1.64, 1.64, -1.45], ["Si", 1.1, 0.45, 2.73], ["N", -1.53, -2.12, -1.43], ["Si", -0.14, 2.65, -1.37], ["Si", 1.76, -1.94, -1.46], ["N", -3.14, -0.31, 0.04], ["Si", -0.75, -3.06, -0.18], ["Si", -2.84, 1.41, -0.2], ["N", -2.19, 1.92, 1.35], ["Si", 1.12, 0.42, -2.99], ["N", -0.5, -0.23, -3.29]], "-2, not settled": [["N", 0.59, 2.31, 0.05], ["N", 1.75, -0.3, -1.64], ["N", -0.52, -0.18, 2.43], ["N", 2.09, 0.01, 1.52], ["N", 0.91, -2.47, 0.01], ["N", -1.65, 1.67, -1.45], ["N", -1.51, -2.09, -1.43], ["Si", 1.11, 0.48, 2.74], ["Si", 1.77, -1.93, -1.46], ["Si", -0.16, 2.68, -1.35], ["Si", -0.74, -3.03, -0.18], ["N", -3.13, -0.28, 0.05], ["Si", -2.84, 1.44, -0.19], ["Si", 1.13, 0.46, -2.97], ["N", -2.21, 1.96, 1.37], ["N", -0.49, -0.2, -3.28]]}}}, "notes": {"on all the methods": ["Charges from +4 to −2 were calculated, in a supercell of 84 atoms whose images lie 9.6 Å apart. There, at one mean-value k-point, away from Γ, VASP relaxed 181 defect structures with PBEsol, and then, with r²SCAN, the best at each charge that the defect held. A relaxation stops, often at its first step in the second functional, once it is predicted to gain under 4 meV more in the first or 8 meV in the second (16 after its first step), and that gain is counted. One that runs out of steps may have up to 50 meV left. The size correction (after Kumagai and Oba) uses a static permittivity of 7.6 to 7.8 by axis. Of the structures in PBEsol, 72 began from random distortions on the reported site, at charges of +4, +3, +1, 0, −1 and −2, and 13 of these came to no usable end. Where PBEsol left other forms near the best there, the lowest few were relaxed in r²SCAN too. Last, two in PBEsol began from the best structure of a nearby charge. That stage found no clearly lower state that is counted. Each of two sites of Si had its own search through the charges. The numbers here are for the site Si1, on which the defect costs least in PBEsol at a charge of −2.", "The levels on the other site are only for information, and are from r²SCAN's energies in the first supercell, counted from HSE06's valence-band top. On Si2 it costs 1.01 eV more in mid-gap, and has (+4/+1) at 0.57 eV; (+1/0) at 1.03 eV; (0/−1) at 1.86 eV; (−1/−2) at 2.60 eV.", "This Sr has no valence electron left to give once the defect's charge is −2, so at 0 the further holes are on the host's atoms.", "Only the nearest neighbours are listed, so longer bonds may be left out.", "An element's sites are numbered in the order in which the structure lists them.", "Every value leaves out spin–orbit coupling, which in r²SCAN hardly changes the host's gap.", "The host was relaxed with its symmetry kept. On a coarser k-mesh that both codes took, VASP's gap with the supercell's PAW files differs from our DFT code's in HSE06 by +0.006 eV (+0.1%), and in DD-RSH-CAM by +0.043 eV (+0.6%). The conduction-band bottom is set by our DFT code's gap, so depths below it from VASP's cells would change by as much against VASP's own.", "DD-RSH-CAM's share of exact exchange comes from the electronic permittivity in r²SCAN, and wasn't made self-consistent. Fitted to the screening in the random-phase approximation on r²SCAN's bands, its inverse range is 1.46 Å⁻¹.", "The search can still miss a lower structure. In 91 settled defects of a random sample, twelve further random starting structures at each charge that they held lowered the least energy at some Fermi level by over 0.1 eV in 11, in r²SCAN's first supercell. The median of those falls was 0.4 eV (17% of the gap), and the largest 1.9 eV. Counting unstable charges too, 27 of 424 states fell by over 0.1 eV. This record's values include no such further random structures.", "To scale any error here, 0.1 eV is 1.6% of this crystal's gap in HSE06. The tests and other runs of ours that the methods' notes cite mostly used earlier builds of the programs."], "on r²SCAN": ["Aligned by the mean electrostatic potential, HSE06's valence-band top lies 0.71 eV below r²SCAN's, and its conduction-band bottom 0.09 eV above r²SCAN's, whose gap is 5.33 eV with the supercell's settings. Unless it is said below, a deep level stays put while those edges move, so its depth changes by that edge's shift.", "With r²SCAN, VASP also relaxed the states that are stable or nearly so in a larger supercell, of 168 atoms whose images lie 13.4 Å apart, and corrected them likewise. That changed their energies by +0.42 eV at +3, +0.10 eV at +2, +0.02 eV at 0, −0.05 eV at −1, −0.04 eV at −1 with the hole trapped and −0.12 eV at −2. The results include those changes, while the structures and the relaxation that follows a capture are the first cell's. Any other charge takes the change of the nearest one that was repeated without a trapped carrier. Counting from the valence-band top, the first cell alone gave (+3/0) unsettled at 0.67 eV; (0/−1) unsettled at 2.28 eV; (−1/−2) at 3.26 eV.", "The level (+1/0) isn't settled: at a charge of +1, its electron might trap itself in so polar a crystal, and no distortion that would trap it was calculated. The charge of 0 may not be stable at all, since the state at a charge of +1 may lie lower. The level (0/−1) isn't settled, since if the localised hole comes out too deep, it comes out too near the valence band. The crossing (0/−2) doesn't depend on that, and lies 2.69 eV above the valence-band top. At the level (−1/−2) the hole is localised on a single N (one with 2 Si neighbours). Its energy is taken from the orbital that it empties, in the distorted cell with that orbital filled, since r²SCAN would spread it out, and moves with the valence-band top from r²SCAN to HSE06.", "At a charge of −2, it has 6 N at 2.39 to 2.76 Å, where Si had 4 N at 1.74 Å (of which 1 N is now 4.12 Å away), and lies 2.3 Å off the site. At a charge of 0, it has 6 N at 2.40 to 2.70 Å, where Si had 4 N at 1.74 Å (of which 1 N is now 4.80 Å away), and lies 2.2 Å off the site, and one N atom has moved 0.9 Å away from the defect's site, and two N have formed a bond of 1.51 Å. At a charge of +3, with one unpaired electron and 71% of the atoms' spin on one N, it has 7 N at 2.48 to 2.87 Å, where Si had 4 N at 1.74 Å (of which 1 N is now 3.83 Å away), and lies 2.1 Å off the site, and one N atom has moved 1.9 Å off its site, and two N have formed a bond of 1.37 Å. At a charge of −1 the defect has the localised hole. 73% of its orbital is on one N, with 9% on another N nearby. The first N's 2 bonds to Si, of 1.63 Å, lengthen by 0.06 Å.", "At a charge of +4 it or the atoms near it can rearrange, but the best such structure that was found misses being stable by 0.43 eV where it comes nearest: it has 6 N at 2.46 to 2.93 Å and 1 Si at 2.99 Å, where Si had 4 N at 1.74 Å and 1 Si at 2.95 Å (of which 2 N are now 3.24 to 3.61 Å away), and lies 2.0 Å off the site, and one N atom has moved 1.9 Å off its site, and two N have formed a bond of 1.12 Å.", "At a charge of −1 the defect can capture an electron from the conduction-band bottom, which frees 2.96 eV. The atoms then move, by 1.3 amu^½ Å in mass-weighted distance, and give 0.88 eV to phonons, so the emission peaks at 2.08 eV. Of that relaxation, 0.23 eV is the correction for the cell's size, mostly for the ions' polarisation beyond it. The motion and its forces are only those within the cell. By the forces that set off that motion, the phonons' mean energy is 91 meV, and so the Huang–Rhys factor is 9.7. That makes the band 0.67 eV wide at half its height in the cold, and 0.69 eV at 300 K. The two states' parabolas cross 1.2 eV up, which is the classical barrier to capture without light. Any error in HSE06's gap passes into these energies. Stiff modes rule the phonons' mean energy, so the Huang–Rhys factor is a lower bound. The electron is taken from its band's edge, though by this method it first traps itself in this crystal, by 0.35 eV, which would lower the zero-phonon line by as much. In our tests of an earlier version of this method in GaN, emission peaks were 0.15 to 0.9 eV too low, or 4 to 26% of its gap.", "At a charge of +4 and +2 at least one starting structure didn't settle, or moved atoms too far out for this cell, and is left out.", "These further numbers aren't settled. A state at a charge of +1 isn't counted, since this method can't put a further, loosely held hole on the same footing as the trapped first one. If it is counted, then by r²SCAN's own states, at +4, +3, +2, +1, 0, −1 and −2, without the trapped one, (+2/+1) lies 0.51 eV inside the valence band, (+3/+1) lies 0.45 eV above the valence-band top and (+1/0) lies 0.70 eV above the valence-band top.", "The closed shell at a charge of +2 came out unstable beside a stable open one, from whose structure it may not have been started. So a lower form or spin of it may have been missed, and its energy and levels aren't settled. There is only a bound on the energy at a charge of +1, so the levels on either side aren't settled. By this method a hole also traps itself in the perfect crystal, by perhaps 0.29 eV, so no more than the rest of its depth binds it to the defect.", "These numbers aren't settled, and are only for information. The charges that came out stable are +3, 0, −1 and −2. With the Fermi level at the valence-band top, the formation energy came out at 5.38 eV at a charge of +2 and 11.27 eV or less at +1. A bound isn't a run's energy, but that of the next charge with a weakly bound carrier added. Counted from the valence-band top, the runs put the level (+3/0) at 0.54 eV and the level (0/−1) at 2.22 eV.", "N₂ is taken as no richer than at 1000 K and 1 bar, and all else is at 0 K. With the Fermi level less than 0.65 eV below the conduction-band bottom its energy is below zero, so it would form until it had pushed the Fermi level back.", "The supercell's shape and volume were held, and the strain around this Sr reaches its images, so the formation energies may be too high or too low.", "The size correction reaches 3.0 eV in the first supercell, so the energy at a charge of +4 and +3 is less sure. The charge −1 may not be stable, since its hole moves with a band edge that may lie far beyond HSE06's. Its structure at a charge of +2 isn't described here, and may differ by bonds that are broken or made. HSE06 often makes so wide a gap too narrow, by a few tenths of an eV or, in the widest, by over 2 eV, so levels may lie further from one edge or both than is given, and one just inside the true gap may be missed. The edges' error also passes into the formation energies of charged states, and of those with a shallow or localised carrier.", "The chemical potentials rest on energies at 0 K in r²SCAN, by our DFT code, of the elements, the host and any competing phases, each relaxed within its symmetry and searched for lower magnetic states in small cells. Those phases were picked from lists of known and predicted crystals by earlier calculations and learned potentials' estimates, so one may have been missed. Unmeasured cells that seem to be only the host with a little of the guest weren't counted.", "At a charge of −2, 0 and +3 it has moved so far that it is really an interstitial beside a vacancy."], "on HSE06": ["Our DFT code then relaxed the perfect cell and nine of the defect's structures in HSE06, on the same lattice. The perfect cell's atoms moved by up to 0.01 Å, which gained 0.01 eV, and the defect's structures were given the same moves beforehand. The valence-band top and the gap of 6.13 eV are HSE06's by our DFT code for the crystal's own cell, whose atoms were relaxed likewise, but on a k-mesh and with its symmetry kept. That hardly changed the gap.", "The study in r²SCAN has these doubts. The closed shell at a charge of +2 came out unstable beside a stable open one, from whose structure it may not have been started. So a lower form or spin of it may have been missed, and its energy and levels aren't settled. There is only a bound on the energy at a charge of +1, so the levels on either side aren't settled. By this method a hole also traps itself in the perfect crystal, by perhaps 0.29 eV, so no more than the rest of its depth binds it to the defect. The hybrid started only from its structures, so a level beside a charge of +2 isn't settled here either.", "At each structure's end our DFT code searched for a lower electronic state, with the net spin free. The atoms were held in that search, so it can miss a state that is lower only once they have moved. For the states that count it found none more than 0.03 eV lower.", "With r²SCAN, VASP also relaxed the states that are stable or nearly so in a larger supercell, of 168 atoms whose images lie 13.4 Å apart, and corrected them likewise. That changed their energies by +0.42 eV at +3, +0.10 eV at +2, +0.02 eV at 0, −0.04 eV at −1 and −0.12 eV at −2. HSE06 wasn't run in that cell, and its energies at those charges are given the same changes. Any other charge takes the change of the nearest one that was repeated without a trapped carrier. Where its own hole is spread and not trapped, that state takes the change of the one without it.", "As the Fermi level rises through the gap, the defect's charge seems to go from +3 to 0, then −1, then −2. (+3/0) isn't settled, and came out 0.53 eV above the valence-band top and 5.60 eV below the conduction-band bottom. It takes more than one electron at once (negative U), and there the charge +2 lies 1.12 eV higher and +1 lies 0.04 eV higher. (0/−1) lies 2.73 eV above the valence-band top and 3.41 eV below the conduction-band bottom. (−1/−2) lies 2.76 eV above the valence-band top and 3.38 eV below the conduction-band bottom.", "Counting from the valence-band top, the study from r²SCAN's energies, in the same gap, has (+3/0) unsettled at 0.54 eV; (0/−1) unsettled at 2.22 eV; (−1/−2) at 3.17 eV. That study's energy at a charge of −1 isn't plain r²SCAN's, whose self-interaction tends to spread a carrier. The trapped hole's energy is taken from its orbital, as calculated in the same structure without that carrier. Not all of that study's levels are settled.", "At a charge of −2, it has 6 N at 2.35 to 2.76 Å, where Si had 4 N at 1.74 Å (of which 1 N is now 4.08 Å away), and lies 2.2 Å off the site. At a charge of −1, with one unpaired electron and 70% of the atoms' spin on one N, it has 6 N at 2.40 to 2.73 Å, where Si had 4 N at 1.74 Å (of which 1 N is now 4.13 Å away), and lies 2.2 Å off the site. At a charge of 0, it has 6 N at 2.39 to 2.69 Å, where Si had 4 N at 1.74 Å (of which 1 N is now 4.79 Å away), and lies 2.2 Å off the site, and one N atom has moved 0.9 Å away from the defect's site, and two N have formed a bond of 1.49 Å. At a charge of +3, with one unpaired electron and 56% of the atoms' spin on one N, it has 7 N at 2.46 to 2.88 Å, where Si had 4 N at 1.74 Å (of which 1 N is now 3.79 Å away), and lies 2.1 Å off the site, and one N atom has moved 1.9 Å off its site, and two N have formed a bond of 1.35 Å.", "At a charge of +4 it can rearrange, but the best such structure that was found misses being stable by 0.47 eV where it comes nearest: it has 6 N at 2.44 to 2.94 Å, where Si had 4 N at 1.74 Å (of which 2 N are now 3.27 to 3.62 Å away), and lies 2.0 Å off the site, and one N atom has moved 1.9 Å off its site, and two N have formed a bond of 1.09 Å.", "The defect's own relaxation in HSE06 gained 0.10 eV at +4, 0.03 eV at +3, 0.06 eV at +2, 0.03 eV at +1, 0.01 eV at 0, 0.01 eV at −1 and 0.01 eV at −2. With self-interaction taken out, the study in r²SCAN traps a hole 3.17 eV from the valence-band top, at a charge of −1. Methods can differ by half an eV or more on such a carrier, even on one structure.", "At a charge of −1 the defect can capture an electron from the conduction-band bottom, which frees 3.38 eV. The atoms then move, by 1.4 amu^½ Å in mass-weighted distance, and give 0.95 eV to phonons, so the emission peaks at 2.42 eV. Of that relaxation, 0.20 eV is the correction for the cell's size, mostly for the ions' polarisation beyond it. The motion and its forces are only those within the cell. By the forces that set off that motion, the phonons' mean energy is 89 meV, and so the Huang–Rhys factor is 11. That makes the band 0.69 eV wide at half its height in the cold, and 0.71 eV at 300 K. The two states' parabolas cross 1.5 eV up, which is the classical barrier to capture without light. Any error in HSE06's gap passes into these energies. Stiff modes rule the phonons' mean energy, so the Huang–Rhys factor is a lower bound. This hybrid's light, as it's calculated here, wasn't checked against measurement.", "At a charge of +4 and +2 at least one starting structure didn't settle, or moved atoms too far out for this cell, and is left out.", "The charge −1 is stable by only 0.01 eV, which is within this method's error, so it may not be stable at all. HSE06 often makes so wide a gap too narrow, by a few tenths of an eV or, in the widest, by over 2 eV, so levels may lie further from one edge or both than is given, and one just inside the true gap may be missed.", "The search can miss holes that are trapped on separate anions, and the hybrid was given a further start for them only where its notes say so, on one choice of atoms. So a state with several holes may lie lower than any here, by some tenths of an eV or more, which would move or add levels on the valence band's side.", "At a charge of −2, −1, 0 and +3 it has moved so far that it is really an interstitial beside a vacancy."], "on DD-RSH-CAM": ["Our DFT code then relaxed the perfect cell and nine of the defect's structures in DD-RSH-CAM, on the same lattice. The perfect cell's atoms moved by up to 0.02 Å, which gained 0.04 eV, and the defect's structures were given the same moves beforehand. The valence-band top and the gap of 7.26 eV are DD-RSH-CAM's by our DFT code for the crystal's own cell, whose atoms were relaxed likewise, but on a k-mesh and with its symmetry kept. That widened the gap by 0.02 eV. DD-RSH-CAM's share of exact exchange falls from 100% at short range to 25% at long range, which is the inverse of the crystal's electronic permittivity, and is half way between at 0.3 Å.", "The study in r²SCAN has these doubts. The closed shell at a charge of +2 came out unstable beside a stable open one, from whose structure it may not have been started. So a lower form or spin of it may have been missed, and its energy and levels aren't settled. There is only a bound on the energy at a charge of +1, so the levels on either side aren't settled. By this method a hole also traps itself in the perfect crystal, by perhaps 0.29 eV, so no more than the rest of its depth binds it to the defect. The hybrid started only from its structures, so a level beside a charge of +2 isn't settled here either.", "At each structure's end our DFT code searched for a lower electronic state, with the net spin free. The atoms were held in that search, so it can miss a state that is lower only once they have moved. For the states that count it found none more than 0.03 eV lower.", "With r²SCAN, VASP also relaxed the states that are stable or nearly so in a larger supercell, of 168 atoms whose images lie 13.4 Å apart, and corrected them likewise. That changed their energies by +0.42 eV at +3, +0.10 eV at +2, +0.02 eV at 0, −0.04 eV at −1 and −0.12 eV at −2. DD-RSH-CAM wasn't run in that cell, and its energies at those charges are given the same changes. Any other charge takes the change of the nearest one that was repeated without a trapped carrier. Where its own hole is spread and not trapped, that state takes the change of the one without it.", "As the Fermi level rises through the gap, the defect's charge seems to go from +4 to +3, then +1, then 0, then −1, then −2. (+4/+3) lies 0.20 eV above the valence-band top and 7.06 eV below the conduction-band bottom. (+3/+1) isn't settled, and came out 1.15 eV above the valence-band top and 6.11 eV below the conduction-band bottom. It takes more than one electron at once (negative U), and there the charge +2 lies 1.20 eV higher. (+1/0) lies 1.24 eV above the valence-band top and 6.03 eV below the conduction-band bottom. (0/−1) lies 3.37 eV above the valence-band top and 3.89 eV below the conduction-band bottom. (−1/−2) lies 3.58 eV above the valence-band top and 3.68 eV below the conduction-band bottom.", "Counting from the valence-band top, the study from r²SCAN's energies, in HSE06's gap of 6.1 eV, has (+3/0) unsettled at 0.54 eV; (0/−1) unsettled at 2.22 eV; (−1/−2) at 3.17 eV. That puts (−1/−2) 2.96 eV below HSE06's conduction-band bottom. That study's energy at a charge of −1 isn't plain r²SCAN's, whose self-interaction tends to spread a carrier. The trapped hole's energy is taken from its orbital, as calculated in the same structure without that carrier. Not all of that study's levels are settled.", "At a charge of −2, it has 6 N at 2.37 to 2.77 Å, where Si had 4 N at 1.74 Å (of which 1 N is now 4.08 Å away), and lies 2.2 Å off the site. At a charge of −1, with one unpaired electron and 72% of the atoms' spin on one N, it has 6 N at 2.40 to 2.75 Å, where Si had 4 N at 1.74 Å (of which 1 N is now 4.15 Å away), and lies 2.2 Å off the site. At a charge of 0, it has 6 N at 2.38 to 2.70 Å, where Si had 4 N at 1.74 Å (of which 1 N is now 4.77 Å away), and lies 2.2 Å off the site, and one N atom has moved 1.0 Å away from the defect's site, and two N have formed a bond of 1.49 Å. At a charge of +1, with one unpaired electron and 70% of the atoms' spin on one N, it has 7 N at 2.44 to 2.96 Å and 1 Si at 2.97 Å, where Si had 4 N at 1.74 Å and 1 Si at 3.02 Å (of which 1 N is now 4.87 Å away), and lies 2.3 Å off the site, and one N atom has moved 1.0 Å away from the defect's site, and two N have formed a bond of 1.49 Å. At a charge of +3, with one unpaired electron and 60% of the atoms' spin on one N, it has 7 N at 2.46 to 2.89 Å, where Si had 4 N at 1.74 Å (of which 1 N is now 3.79 Å away), and lies 2.1 Å off the site, and one N atom has moved 1.9 Å off its site, and two N have formed a bond of 1.35 Å.", "The defect's own relaxation in DD-RSH-CAM gained 0.28 eV at +4, 0.05 eV at +3, 0.09 eV at +2, 0.05 eV at +1, 0.03 eV at 0, 0.03 eV at −1 and 0.03 eV at −2. With self-interaction taken out, the study in r²SCAN traps a hole 3.17 eV from the valence-band top, at a charge of −1. Methods can differ by half an eV or more on such a carrier, even on one structure.", "At a charge of −1 the defect can capture an electron from the conduction-band bottom, which frees 3.68 eV. The atoms then move, by 1.3 amu^½ Å in mass-weighted distance, and give 1.02 eV to phonons, so the emission peaks at 2.65 eV. Of that relaxation, 0.20 eV is the correction for the cell's size, mostly for the ions' polarisation beyond it. The motion and its forces are only those within the cell. By the forces that set off that motion, the phonons' mean energy is 92 meV, and so the Huang–Rhys factor is 11. That makes the band 0.72 eV wide at half its height in the cold, and 0.74 eV at 300 K. The two states' parabolas cross 1.7 eV up, which is the classical barrier to capture without light. Any error in DD-RSH-CAM's gap passes into these energies. Stiff modes rule the phonons' mean energy, so the Huang–Rhys factor is a lower bound. This hybrid's light, as it's calculated here, wasn't checked against measurement.", "At a charge of +4 and +2 at least one starting structure didn't settle, or moved atoms too far out for this cell, and is left out. That near the valence-band top, and at so high a charge, (+4/+3) may not lie in the gap at all, given the error of the correction for the cell's size.", "The charge −1 is stable by only 0.10 eV, which is within this method's error, so it may not be stable at all. In the study in r²SCAN, the last hole at a charge of +4 is bound hardly more deeply, if at all, than one that traps itself in the perfect crystal, which gains perhaps 0.29 eV with its self-interaction avoided. So it may belong or pass to the host, and that charge may not be stable.", "The search can miss holes that are trapped on separate anions, and the hybrid was given a further start for them only where its notes say so, on one choice of atoms. So a state with several holes may lie lower than any here, by some tenths of an eV or more, which would move or add levels on the valence band's side.", "At a charge of −2, −1, 0, +1 and +3 it has moved so far that it is really an interstitial beside a vacancy."]}, "run_times": ["HSE06 single point, with a search for lower states, in our DFT code, 2 runs (84 atoms): 118 to 182 s each on 8 vCPUs (AMD EPYC, Intel Xeon).", "HSE06 relaxation, with a search for lower states, in our DFT code, 10 runs (84 atoms): 106 to 863 s each on 8 vCPUs (AMD EPYC, Intel Xeon).", "HSE06 band edges of the host in our DFT code (28 atoms): 16 s on 16 vCPUs (AMD EPYC).", "HSE06 relaxation of the host's own cell in our DFT code (28 atoms): 45 s on 8 vCPUs (AMD EPYC).", "HSE06 band edges of the host in our DFT code (28 atoms): 135 s on 8 vCPUs (Intel Xeon).", "DD-RSH-CAM single point, with a search for lower states, in our DFT code, 2 runs (84 atoms): 237 to 357 s each on 8 vCPUs (AMD EPYC, Intel Xeon).", "DD-RSH-CAM relaxation, with a search for lower states, in our DFT code, 10 runs (84 atoms): 117 to 1,709 s each on 8 vCPUs (AMD EPYC, Intel Xeon).", "DD-RSH-CAM band edges of the host in our DFT code (28 atoms): 34 s on 16 vCPUs (AMD EPYC).", "DD-RSH-CAM relaxation of the host's own cell in our DFT code (28 atoms): 90 s on 8 vCPUs (AMD EPYC).", "DD-RSH-CAM band edges of the host in our DFT code (28 atoms): 92 s on 8 vCPUs (AMD EPYC).", "HSE06 single point of a reference in our DFT code, 2 runs (1 to 2 atoms): 13 to 29 s each on 8 vCPUs (AMD EPYC).", "r²SCAN single point, with a search for lower states, in our DFT code, 5 runs (84 atoms): 33 to 88 s each on 8 vCPUs (AMD EPYC, Intel Xeon).", "r²SCAN single point of a reference in our DFT code, 2 runs (1 to 2 atoms): 3 to 7 s each on 8 vCPUs (AMD EPYC)."]}